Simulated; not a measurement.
{"subject": "A step of wet etching: the Ti–O bond of Ti(OSiH₃)₂(OH)–OSiH₃, attacked in water by H₃O⁺ (hydrolysis), with 3 further water molecules", "context": "The cluster is a free molecule that stands for one site of a silicate of Ti, with no lattice to hold it. A metal starts with at most four neighbours here, fewer than it has in many solids, and so may react far more easily than its film. Its levels include its uptake of water, which is taken to be fast, so they aren't like for like with a nonmetal's. It can take up only the case's own few waters, which it shares with any second metal, so it may still have too few. The etchant is met in acid baths. Clusters and etchants are crossed systematically, so this needn't be a workable etch, and one step's rate isn't a film's etch rate.", "cluster_smiles": "[OH][Ti:1]([O][SiH3])([O][SiH3])[O:2][SiH3]", "etchant_smiles": "[OH3+:3]", "numbered_atoms": "1 is the centre, 2 leaves it, and 3 or an atom like it attacks. Protons on N, O, S and halogens are free to move, so the names are of the starting forms.", "total_charge": 1, "method": {"search": "A learned potential (OrbMol-v2), with a correction for the solvent that we fitted to DFT, searched at random for the complexes, intermediates and saddles, with protons passing directly or by way of the other molecules. It kept only paths on which the named etchant breaks the named bond, though a water may bind the centre too, and which leave the cluster's other bonds whole. So an attack by another of the molecules, on another bond or on a capping group may be faster. It also left out structures with a further bridge to a metal, which can be much lower. Most of that search ran on a quicker network that we taught to copy the potential, which then refined the lowest. A second search tried more of the waters on each metal, and other ways of sharing them and their protons, at the minima and saddles of the likelier paths, and a third did so again at those that then seemed to decide the barrier. DFT converged those that seemed clearly lower, and ωB97M-V chose among them. B3LYP-D4 binds each of a metal's ligands about 10 kJ/mol more weakly than ωB97M-V. That, and its liking for H₃O⁺, were then allowed for in choosing those forms, the paths and the side wells. All structures are closed shells, so no path by way of radicals, or of the solid's own electrons and holes, was searched.", "structures_and_vibrations": "B3LYP-D4 in PySCF, in a C-PCM continuum of water with SMD's radii (but at least 2 Å for metals), then converged the lowest candidates, followed each saddle downhill to both its ends by relaxations in short steps, and gave the vibrations, by differences of its forces. Its basis is def2-SVP on H to F, and def2-TZVP on heavier atoms without the main groups' f functions, with diffuse functions on N, chalcogens and halogens. Every structure, vibration and energy here is from DFT or beyond. ", "energies": "Final energies are single points by PySCF, in the def2-TZVPD basis with density fitting, in SMD's continuum of water at 25 °C, with SMD18's radii for Br and I and at least 2 Å for each metal. Elements past Kr have def2's scalar-relativistic core potentials, and there is no other relativity, no spin–orbit coupling and no counterpoise correction. The second continuum is C-PCM, with 1.2 times the van der Waals radii (1.32 Å for H, and at least 2.4 Å for metals) and no surface tensions. The values in a vacuum are on the same structures. There most ions with two or more negative charges don't bind their last electrons, which only the basis holds in. CCSD(T) is a composite estimate of its basis limit in a vacuum, with ωB97M-V's solvation energy added: Hartree–Fock in quadruple zeta, MP2's correlation extrapolated from triple and quadruple zeta (both by PySCF), and Psi4's DLPNO-CCSD(T) less its local MP2 in triple zeta, with its normal cut-offs, but for a tight one on pairs and looser ones on triples. The bases are jun-cc-pV(n+d)Z for H, B to F and Al to Cl, cc-pwCVnZ for the d block, and aug-cc-pwCVnZ less its highest diffuse shell for the heavier p block, with core potentials from Cu on. The d block's outer cores and the heavier p block's d shells are correlated, and other cores are frozen. On 14 small reactions of ours, the local approximation was 0.014 eV (0.6% of their mean size) from canonical CCSD(T) on average, and at most 0.04 eV (3%), and bound every complex a little too weakly.", "charges_and_bond_orders": "Charges, Wiberg's bond orders (both in intrinsic atomic orbitals) and frontier levels are ωB97M-V's in SMD. Atoms are numbered by their lines in that point's own structure, and angles are in degrees.", "free_energies": "A free energy adds to each method's energy the zero-point and thermal terms of a rigid rotor and harmonic oscillator, with Grimme's free-rotor entropy for soft modes, at 1 mol/L. Each state is the lowest arrangement that was found for it, with no symmetry number or entropy of conformers, so values are for one bond. Changes of conformer and of hydrogen bonds, the moves of protons away from an intermediate's centre or within the reactants' and products' complexes, and a metal's uptake of water are all taken to be fast.", "barriers_and_rates": "The barrier is the largest rise in free energy along the path, from the separate reactants, their complex, or any intermediate that is reached before that rise's top. B3LYP-D4, with estimated thermal terms, judges which minima off the path are so reached. But where such a minimum seemed deep enough to raise the barrier, and its way in lay within about 30 kJ/mol of that top, ωB97M-V at 25 °C settles it for all methods. Every method's barrier is along the path that is lowest by ωB97M-V, which needn't be its own lowest. Rates are Eyring's, with no tunnelling or recrossing. The continuum is that of pure water at 25 °C at every temperature, which is a rough stand-in for a hot or concentrated bath, and its own entropy is counted in the energy. Bringing molecules together costs a gas's entropy here, so a barrier from the separate reactants probably grows too fast with temperature, by roughly 15 kJ/mol in 100 K, and these rates give no reliable activation energy."}, "known_errors": "These calculations missed their check against measurements, in every method. On 31 measured rates of molecules in water, ωB97M-V's barriers are 13 kJ/mol (17%) off on average, which is over a hundredfold in rate. It orders 49 of 53 clearly different pairs of molecules' rates rightly, but its differences are about as far off as the measured ones are large. Against 19 etch rates of Si, Ge and their compounds, each taken as one site's barrier, it's 27 kJ/mol (30%) off, and orders only 16 of 21 clear pairs rightly, so it doesn't predict selectivities. Its 22 activation energies are 30 kJ/mol (51%) too low on average. No molecule tested an oxidation, fluoride's attack on Si, or any bond of Si or Ge but Si–O, and nothing tested HfO₂, ZrO₂, a low-k film or any III–V compound but AlN. For metals, ωB97M-V's barriers are 15 kJ/mol (29%) too low on average for eight exchanges on dissolved Al and Ga. Against nine etch rates of metals' oxides they are 44 (54%) too low, and order only 8 of 14 clear pairs rightly. Water's own path also runs in such a bath, so a barrier above water's doesn't mean that this etchant slows the step. In our own tests, three new searches in place of the one, with an earlier and less thorough way of following them up, moved 102 barriers by 4 kJ/mol (6%) on average, 13 of them by over 10, and by at most 26. Converging and vibrating the structures again in a triple-zeta basis on every atom moved 21 smaller cases' barriers by 1.2 kJ/mol (1.4%) on average, and by at most 4. The forces leave out the grid's response. Adding it, on a finer grid, moved 34 structures' free energies by 0.3 kJ/mol on average (0.4% of a typical barrier), and by at most 3.", "separate_reactants": {"about": "The zero of every level is the cluster alone at 1 mol/L, and the etchant together with its waters at 1 mol/L, each in the continuum. Its metal has taken up no more water there, so the other levels include any that it then binds.", "cluster": {"centre": "Ti2", "centre's_charge": 1.52, "centre's_neighbours": [{"atoms": "Ti2–O7", "group": "O(Si), which leaves", "length_ang": 1.807, "bond_order": 0.95, "charge": -0.88, "hydrogen_bonds_accepted": 0}, {"atoms": "Ti2–O1", "group": "OH", "length_ang": 1.821, "bond_order": 0.98, "charge": -0.79, "hydrogen_bonds_accepted": 0, "angle_from_the_leaving_atom": 108}, {"atoms": "Ti2–O3", "group": "O(Si)", "length_ang": 1.801, "bond_order": 0.95, "charge": -0.88, "hydrogen_bonds_accepted": 0, "angle_from_the_leaving_atom": 110}, {"atoms": "Ti2–O5", "group": "O(Si)", "length_ang": 1.805, "bond_order": 0.94, "charge": -0.88, "hydrogen_bonds_accepted": 0, "angle_from_the_leaving_atom": 110}], "highest_filled_eV": -10.796, "lowest_empty_eV": 0.553, "imaginary_modes_counted_as_real_per_cm": ["7i"]}, "etchant_with_its_waters": {"molecules": "H₃O⁺ + 3 H₂O", "highest_filled_eV": -12.24, "imaginary_modes_counted_as_real_per_cm": ["30i"]}}, "mechanism": "hydrolysis, in which the metal's uptake of water isn't counted as a step of its own", "lowest_path_found": [{"point": "the reactants' complex", "molecules": "Si₃TiH₁₅O₆⁺ + 2 H₂O", "free_energy_at_25_C_kJ_per_mol": {"ωB97M-V": -6.5, "PBE0-D3(BJ)": 6.6, "r²SCAN-D4": -1.8, "LC-ωPBE-D3(BJ)": 2.4, "ωB97M-V in C-PCM": -7.7}, "energy_without_thermal_terms_by_ωB97M-V_kJ_per_mol": -96.9, "centre": "Ti2", "centre's_charge": 1.47, "centre's_neighbours": [{"atoms": "Ti2–O7", "group": "O(Si), which leaves", "length_ang": 1.815, "bond_order": 0.98, "charge": -0.84, "hydrogen_bonds_accepted": 0}, {"atoms": "Ti2–O1", "group": "OH₂", "length_ang": 2.164, "bond_order": 0.32, "charge": -0.72, "hydrogen_bonds_accepted": 0, "angle_from_the_leaving_atom": 88}, {"atoms": "Ti2–O3", "group": "O(Si)", "length_ang": 1.817, "bond_order": 0.97, "charge": -0.85, "hydrogen_bonds_accepted": 0, "angle_from_the_leaving_atom": 101}, {"atoms": "Ti2–O5", "group": "O(Si)", "length_ang": 1.815, "bond_order": 0.97, "charge": -0.84, "hydrogen_bonds_accepted": 0, "angle_from_the_leaving_atom": 102}, {"atoms": "Ti2–O9", "group": "OH₂", "length_ang": 2.179, "bond_order": 0.3, "charge": -0.72, "hydrogen_bonds_accepted": 0, "angle_from_the_leaving_atom": 91}, {"atoms": "Ti2–O11", "group": "OH₂", "length_ang": 2.186, "bond_order": 0.29, "charge": -0.71, "hydrogen_bonds_accepted": 0, "angle_from_the_leaving_atom": 167}]}, {"point": "saddle 1", "what": "Between the two ends of its descents, Ti2–O7 breaks.", "unstable_mode_per_cm": "39i", "that_mode_mostly_changes": ["Ti2–O7"], "free_energy_at_25_C_kJ_per_mol": {"ωB97M-V": 50.7, "PBE0-D3(BJ)": 58.1, "r²SCAN-D4": 53.1, "LC-ωPBE-D3(BJ)": 53.9, "ωB97M-V in C-PCM": 53.8}, "energy_without_thermal_terms_by_ωB97M-V_kJ_per_mol": -35.8, "centre": "Ti2", "centre's_charge": 1.5, "centre's_neighbours": [{"atoms": "Ti2–O7", "group": "OH(Si), which leaves", "length_ang": 2.998, "bond_order": 0.04, "charge": -0.87, "hydrogen_bonds_accepted": 1}, {"atoms": "Ti2–O1", "group": "OH", "length_ang": 1.799, "bond_order": 1.09, "charge": -0.72, "hydrogen_bonds_accepted": 0, "angle_from_the_leaving_atom": 170}, {"atoms": "Ti2–O3", "group": "O(Si)", "length_ang": 1.804, "bond_order": 0.99, "charge": -0.84, "hydrogen_bonds_accepted": 0, "angle_from_the_leaving_atom": 82}, {"atoms": "Ti2–O5", "group": "O(Si)", "length_ang": 1.803, "bond_order": 0.99, "charge": -0.85, "hydrogen_bonds_accepted": 0, "angle_from_the_leaving_atom": 80}, {"atoms": "Ti2–O10", "group": "OH₂", "length_ang": 2.104, "bond_order": 0.37, "charge": -0.72, "hydrogen_bonds_accepted": 0, "angle_from_the_leaving_atom": 80}, {"atoms": "Ti2–O12", "group": "OH₂", "length_ang": 2.127, "bond_order": 0.34, "charge": -0.69, "hydrogen_bonds_accepted": 1, "angle_from_the_leaving_atom": 64}]}, {"point": "the products' complex", "molecules": "Si₂TiH₁₃O₆⁺ + SiH₄O + H₂O", "free_energy_at_25_C_kJ_per_mol": {"ωB97M-V": 24.6, "PBE0-D3(BJ)": 38.5, "r²SCAN-D4": 30.3, "LC-ωPBE-D3(BJ)": 33.4, "ωB97M-V in C-PCM": 26.7}, "energy_without_thermal_terms_by_ωB97M-V_kJ_per_mol": -64.3, "centre": "Ti2", "centre's_charge": 1.48, "centre's_neighbours": [{"atoms": "Ti2–O7", "group": "OH(Si), which leaves", "length_ang": 3.981, "bond_order": 0, "charge": -0.85, "hydrogen_bonds_accepted": 2}, {"atoms": "Ti2–O1", "group": "OH₂", "length_ang": 2.19, "bond_order": 0.29, "charge": -0.71, "hydrogen_bonds_accepted": 0}, {"atoms": "Ti2–O3", "group": "O(Si)", "length_ang": 1.818, "bond_order": 0.96, "charge": -0.85, "hydrogen_bonds_accepted": 0}, {"atoms": "Ti2–O5", "group": "O(Si)", "length_ang": 1.812, "bond_order": 0.99, "charge": -0.84, "hydrogen_bonds_accepted": 0}, {"atoms": "Ti2–O9", "group": "OH₂", "length_ang": 2.179, "bond_order": 0.3, "charge": -0.71, "hydrogen_bonds_accepted": 0}, {"atoms": "Ti2–O10", "group": "OH₂", "length_ang": 2.176, "bond_order": 0.3, "charge": -0.72, "hydrogen_bonds_accepted": 0}, {"atoms": "Ti2–O11", "group": "OH", "length_ang": 1.826, "bond_order": 1.02, "charge": -0.75, "hydrogen_bonds_accepted": 0}]}], "barrier": {"at_25_C_kJ_per_mol": {"ωB97M-V": 57.2, "PBE0-D3(BJ)": 58.1, "r²SCAN-D4": 54.9, "LC-ωPBE-D3(BJ)": 53.9, "ωB97M-V in C-PCM": 61.4}, "range_over_the_methods_kJ_per_mol": 7.5, "that_range_as_percent_of_ωB97M-V's_barrier": 13, "by_ωB97M-V_it_runs": "from the reactants' complex to saddle 1", "its_parts_by_ωB97M-V_kJ_per_mol": {"energy_in_a_vacuum": 58.7, "the_continuum": 2.4, "zero_point_energy": -6.0, "thermal_enthalpy": -2.0, "minus_T_times_entropy": 4.0}, "the_same_rise_by_the_structures'_B3LYP-D4_kJ_per_mol": 45.9}, "rates": [{"celsius": 25, "barrier_by_ωB97M-V_kJ_per_mol": 57.2, "log10_of_the_rate_per_second_with_1_mol_per_L_of_etchant": {"ωB97M-V": 2.8, "PBE0-D3(BJ)": 2.6, "r²SCAN-D4": 3.2, "LC-ωPBE-D3(BJ)": 3.3, "ωB97M-V in C-PCM": 2.0}}, {"celsius": 80, "barrier_by_ωB97M-V_kJ_per_mol": 63.6, "log10_of_the_rate_per_second_with_1_mol_per_L_of_etchant": {"ωB97M-V": 3.5, "PBE0-D3(BJ)": 2.4, "r²SCAN-D4": 3.1, "LC-ωPBE-D3(BJ)": 3.0, "ωB97M-V in C-PCM": 3.0}}, {"celsius": 160, "barrier_by_ωB97M-V_kJ_per_mol": 82.1, "log10_of_the_rate_per_second_with_1_mol_per_L_of_etchant": {"ωB97M-V": 3.1, "PBE0-D3(BJ)": 2.2, "r²SCAN-D4": 2.8, "LC-ωPBE-D3(BJ)": 2.7, "ωB97M-V in C-PCM": 2.7}}], "net_reaction": {"about": "That bond's reaction with the neutral reagent, between separate molecules in the continuum with no explicit water, each at 1 mol/L but for water, which is pure. Against eight measured equilibria, ωB97M-V's net reactions are 28 kJ/mol (109%) too favourable for the four in which HF replaces a borate's OH, and 6 (47%) off on average for the rest.", "smiles": "O + [OH][Ti]([O][SiH3])([O][SiH3])[O][SiH3] >> O[SiH3] + [OH][Ti]([OH])([O][SiH3])[O][SiH3]", "free_energy_at_25_C_kJ_per_mol": {"ωB97M-V": 12.1, "PBE0-D3(BJ)": 14.3, "r²SCAN-D4": 12.2, "LC-ωPBE-D3(BJ)": 14.4, "CCSD(T)": 17.6, "ωB97M-V in C-PCM": 12.3}, "energy_without_thermal_terms_by_ωB97M-V_kJ_per_mol": 27.4}, "starts_in_the_search": 11347, "series": ["M(OSiH₃)₂(OH)–OSiH₃, in which what changes is the element M", "Ti(OSiH₃)₂(OH)–OSiH₃ with each etchant"], "structures_ang": {"the separate cluster": ["O 1.269 -1.423 2.219", "Ti 0.492 -0.618 0.782", "O -1.179 -0.075 1.178", "Si -2.641 0.679 1.158", "O 1.432 0.839 0.281", "Si 1.769 2.335 -0.317", "O 0.451 -1.814 -0.571", "Si 0.223 -2.368 -2.105", "H 1.344 -1.009 3.094", "H -2.449 2.135 0.949", "H -3.471 0.128 0.058", "H -3.324 0.451 2.455", "H 2.360 2.204 -1.671", "H 2.735 3.013 0.581", "H 0.523 3.136 -0.398", "H -1.205 -2.221 -2.484", "H 1.065 -1.593 -3.049", "H 0.605 -3.800 -2.161"], "the reactants' complex": ["O 1.058 0.236 0.988", "Ti -0.602 0.023 -0.384", "O -1.656 -0.227 -1.843", "Si -2.150 -1.157 -3.106", "O -1.363 -1.091 0.831", "Si -1.635 -1.641 2.355", "O -1.183 1.643 0.191", "Si -1.119 2.954 1.181", "O 0.828 0.981 -1.720", "O 2.054 -2.305 1.145", "O 0.557 -1.710 -1.042", "O 2.567 2.239 -0.080", "H 1.552 -0.596 1.178", "H -2.694 -2.445 -2.606", "H -1.008 -1.428 -4.015", "H -3.210 -0.433 -3.850", "H -1.826 -0.499 3.284", "H -0.478 -2.453 2.810", "H -2.855 -2.484 2.354", "H -1.132 2.526 2.602", "H -2.298 3.815 0.915", "H 0.122 3.726 0.916", "H 0.409 1.532 -2.400", "H 1.510 1.546 -1.276", "H 1.724 0.928 0.765", "H 1.678 -2.866 1.843", "H 2.991 -2.549 1.086", "H 1.131 -2.096 -0.334", "H 1.145 -1.531 -1.793", "H 3.528 2.222 -0.211", "H 2.355 3.140 0.217"], "saddle 1": ["O -2.746 -0.824 1.258", "Ti -1.116 -0.449 0.596", "O -0.176 -0.122 2.101", "Si 0.698 0.259 3.439", "O -0.341 -1.987 0.060", "Si 0.943 -3.002 -0.137", "O 1.371 0.619 -0.692", "Si 2.947 0.597 -0.144", "O 0.263 -0.384 -3.015", "O -1.795 -0.247 -1.386", "O -2.749 2.323 -1.592", "O -1.047 1.659 0.330", "H -3.366 -1.416 0.797", "H -0.199 0.237 4.621", "H 1.785 -0.733 3.625", "H 1.282 1.615 3.288", "H 2.065 -2.560 0.726", "H 0.531 -4.375 0.241", "H 1.372 -2.981 -1.556", "H 3.618 1.881 -0.459", "H 3.590 -0.524 -0.861", "H 2.993 0.363 1.318", "H 0.583 -1.280 -3.205", "H 0.803 1.382 -0.477", "H 0.831 -0.056 -2.281", "H -2.273 0.581 -1.624", "H -1.081 -0.373 -2.082", "H -3.659 2.590 -1.383", "H -2.464 2.902 -2.318", "H -0.985 2.217 1.123", "H -1.677 2.089 -0.311"], "the products' complex": ["O 0.999 0.322 1.847", "Ti 0.456 1.490 0.077", "O -0.480 2.179 -1.321", "Si -1.197 2.110 -2.797", "O 2.022 1.027 -0.708", "Si 3.002 -0.026 -1.508", "O 0.874 -2.326 1.129", "Si 0.017 -3.489 1.990", "O -1.406 1.572 1.206", "O -0.334 -0.450 -0.513", "O 0.989 2.977 0.992", "O -3.018 -0.151 -0.140", "H 1.068 -0.654 1.722", "H -2.529 1.463 -2.680", "H -0.357 1.329 -3.740", "H -1.369 3.488 -3.319", "H 3.069 -1.312 -0.768", "H 4.361 0.560 -1.603", "H 2.473 -0.275 -2.872", "H -1.187 -2.776 2.464", "H -0.344 -4.614 1.098", "H 0.830 -3.980 3.126", "H -2.132 1.019 0.824", "H -1.321 1.305 2.135", "H 1.832 0.609 2.253", "H 0.031 -1.233 -0.045", "H -1.317 -0.524 -0.461", "H 1.715 -2.577 0.709", "H 0.379 3.546 1.487", "H -3.534 0.187 -0.889", "H -3.590 -0.797 0.305"]}, "run_times": ["search by a learned potential (OrbMol-v2) plus a model of solvation (31 atoms): 854 s on 32 vCPUs (AMD EPYC).", "convergence of saddles, with the descents to their ends, by B3LYP-D4 in C-PCM water, in PySCF (31 atoms): 2,052 s on 16 vCPUs (Intel Xeon).", "relaxation of the lowest candidates by B3LYP-D4 in C-PCM water, in PySCF, 2 runs (31 atoms): 808 to 839 s each on 16 vCPUs (Intel Xeon).", "search by a learned potential (OrbMol-v2) plus a model of solvation, 6 runs (13 to 31 atoms): 99 to 715 s each on 16 vCPUs (AMD EPYC, Intel Xeon).", "vibrations by B3LYP-D4 in C-PCM water, in PySCF, 3 runs (31 atoms): 970 to 1,230 s each on 32 vCPUs (AMD EPYC, Intel Xeon).", "def2-TZVPD single points in PySCF, in four functionals in SMD water, and in ωB97M-V also in C-PCM and a vacuum, 3 runs (31 atoms): 910 to 984 s each on 8 vCPUs (AMD EPYC).", "relaxation of the lowest candidates by B3LYP-D4 in C-PCM water, in PySCF, 2 runs (15 to 18 atoms): 193 to 323 s each on 8 vCPUs (AMD EPYC).", "vibrations by B3LYP-D4 in C-PCM water, in PySCF, 2 runs (15 to 18 atoms): 198 to 321 s each on 16 vCPUs (AMD EPYC, Intel Xeon).", "relaxation of the lowest candidates by B3LYP-D4 in C-PCM water, in PySCF, 3 runs (3 to 13 atoms): 17 to 107 s each on 4 vCPUs (AMD EPYC).", "vibrations by B3LYP-D4 in C-PCM water, in PySCF, 3 runs (3 to 13 atoms): 7 to 149 s each on 4 vCPUs (AMD EPYC, Intel Xeon).", "search by a learned potential (OrbMol-v2) plus a model of solvation, 2 runs (3 to 6 atoms): 10 to 18 s each on 4 vCPUs (AMD EPYC).", "def2-TZVPD single points in PySCF, in four functionals in SMD water, and in ωB97M-V also in C-PCM and a vacuum, 5 runs (3 to 18 atoms): 18 to 432 s each on 4 vCPUs (AMD EPYC)."]}